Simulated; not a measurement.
{"formula": "Rb2ThPuSe4", "space_group": "P2/m", "property": "orbital make-up of the electronic states", "method": {"name": "r²SCAN+rVV10, with Löwdin's projections of the states", "program": "our DFT code", "known_error": "In our tests on 61 crystals, our DFT code and VASP agreed within 0.05 eV on a centre and 1 point on a share nine times in ten, but another choice of orbitals often changes a share by 10 to 60% of itself, and typically moves a centre by 0.1 eV, or by 0.3 for an early metal's d and 0.7 for a metal's p."}, "notes": ["Our DFT code projects the states on free atoms' orbitals, made orthogonal by Löwdin's method, and our own script averages over energy, so counts and shares are approximate.", "A shell's centre is the mean energy of the middle 80% of its filled states, over all its element's atoms, and its marks are the means around their 10% and 90% points. Its count includes its share of the bonds, so a formally empty shell has one too.", "Energies are from the Fermi level, and states are counted down to −12 eV, or −17 for Rb 4p, Th 6d, Pu 6d and Se 4p. A shell may have gaps between its marks, so its centre is a mean and needn't be a level. Weight in a distant band can pull a mark far out, and the centre too.", "In reality the 5f states of Pu are much changed by spin–orbit coupling and by correlation, which are left out, so their figures are only a rough guide.", "Densities of states are of both spins, and are converged to about 5%, except beside narrow peaks and in dips. Those at the Fermi level are averaged over about 0.1 eV, so beside a steep edge they take in its tail.", "The empty d shell of Rb isn't projected on, though those of Ca, Sr and Ba are. So the other atoms' figures take in part of that weight, and can read up to about a fifth higher than they would beside one of those three.", "The rest of the states lies in shells that aren't named, such as most elements' outer s, or in no orbital, as between the atoms. Most metals' empty p shells aren't projected on, so their neighbours' counts and shares take in part of that weight.", "The d shells of Th and Pu are wide enough to take in part of the neighbours' states, so their weight in the filled states and at the Fermi level can be too high.", "The f shell of Th is empty in the free atom, so its count is mixed in from other states, and its weight in the filled states and at the Fermi level depends much on the projection.", "These states are calculated without spin–orbit coupling, which would split Rb 4p, Se 4p, Th 5f and Th 6d.", "The remaining notes are on the crystal's structure and ground state.", "A partly filled 5f shell has several states in r²SCAN, and a calculation can end in one that is up to 0.1 eV per atom above the lowest, with another gap and another ranking of the magnetic orders. In our tests, r²SCAN's volumes for metals with moments on plutonium ran from 6% too small to 10% too large.", "The ground state's moments on plutonium are the spins alone, without the orbital moments that spin–orbit coupling brings. The real moments on plutonium, and their order, may be quite different, and in many such metals they vanish.", "DFT can miss strong correlation in the 5f bands of plutonium, so the real states at the Fermi level may be quite different.", "r²SCAN+rVV10 can give a metal moments that are too large, or that the real one lacks, and can choose the wrong order."], "caution": "The crystal's structure or ground state is in some doubt; see the notes after the results.", "values": {"filled_shells": {"Rb 4p": {"electrons_per_atom": 6.0, "centre_eV": -12.72, "lower_mark_eV": -13.2, "upper_mark_eV": -12.5}, "Th 6d": {"electrons_per_atom": 2.3, "centre_eV": null, "lower_mark_eV": null, "upper_mark_eV": -1.7}, "Th 5f": {"electrons_per_atom": 0.6, "centre_eV": -3.21, "lower_mark_eV": -4.2, "upper_mark_eV": -1.0}, "Pu 6d": {"electrons_per_atom": 1.8, "centre_eV": null, "lower_mark_eV": null, "upper_mark_eV": -2.3}, "Pu 5f": {"electrons_per_atom": 5.6, "centre_eV": -0.69, "lower_mark_eV": -1.7, "upper_mark_eV": -0.1}, "Se 4p": {"electrons_per_atom": 4.7, "centre_eV": -3.83, "lower_mark_eV": -4.9, "upper_mark_eV": -3.0}}, "states_at_the_fermi_level_per_eV_per_atom": 0.33, "mean_states_per_eV_per_atom_in_ranges_from_the_fermi_level": {"−1.5 to 0 eV": 0.5, "−0.3 to 0 eV": 0.77, "0 to 0.3 eV": 0.36, "0 to 1.5 eV": 1.2}, "shares_at_the_fermi_level_percent": {"Pu 5f": 61, "Th 6d": 15, "Pu 6d": 11, "Se 4p": 4, "Th 5f": 3, "the rest": 6}, "states_at_the_fermi_level_per_eV_per_atom_of_its_element": {"Th 6d": 0.39, "Th 5f": 0.088, "Pu 6d": 0.3, "Pu 5f": 1.62, "Se 4p": 0.026}}, "structure": {"cell": {"a": 7.492, "b": 4.321, "c": 8.296, "beta": 107.38}, "sites": [["Rb", "1a", 0, 0, 0], ["Rb", "1e", 0.5, 0.5, 0], ["Th", "1f", 0, 0.5, 0.5], ["Pu", "1g", 0.5, 0, 0.5], ["Se", "2m", 0.2299, 0, 0.7044], ["Se", "2n", 0.2578, 0.5, 0.2974]], "relaxed_in": "r²SCAN+rVV10", "starting_structure": "a calculated one from the Alexandria database"}, "ground_state": {"method": "r²SCAN+rVV10", "program": "our DFT code", "energy_above_hull_meV_per_atom": 24, "magnetic_order": "antiferromagnetic", "kind_of_order_is_decided_in_this_method": false}, "notes_on_the_results": {"notes": ["Part of Th 6d lies far down, among the s bands, which pull its lower mark down to −12.3 eV, and can pull its centre too, which comes out at −4.85 eV, so neither is given as a value.", "Part of Pu 6d lies far down, among the s bands, which pull its lower mark down to −13.9 eV, and can pull its centre too, which comes out at −5.42 eV, so neither is given as a value.", "Within 1.5 eV of the Fermi level the density of states, per eV and atom and averaged over about 0.1 eV, is highest (2.63) at the upper end of that range. Unaveraged, it is under 0.002, as in a gap or a very light band, from about −2.67 to −1.32 eV.", "The remaining notes are on the crystal's structure and ground state.", "The magnetic order is undecided, since the lowest states are too close to rank with confidence.", "Spin–orbit coupling takes the ground state's density of states at the Fermi level from 0.33 to 0.67 per eV per atom. So large a change may come from a sharp peak, and is then unreliable."]}, "run_times": {"this_property": ["Our DFT code, r²SCAN+rVV10 single point with density of states (16 atoms, 120 k-points, 675-point k-mesh for the density of states, spin-polarised): 10 min on 16 vCPUs (Intel Xeon)."]}}